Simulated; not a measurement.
{"formula": "RbNiIO6", "space_group": "P312", "property": "effective masses", "method": {"name": "r²SCAN without spin–orbit coupling or phonons, as the bare bands' conductivity masses, averaged over each edge's carriers at 300 K", "program": "The DFT code and BoltzTraP2 26.3.1"}, "notes": ["A carrier's mass is the harmonic mean over directions.", "The distance to the next band is the least at one k-point, among the states within 0.1 eV of the edge.", "Spin–orbit coupling on its heavy atoms can change the masses markedly.", "Values are capped at 50 mₑ. A heavier mass is only rough, and the interpolation's noise can make it far too light.", "Coordinates of k are in the reciprocal axes of the conventional cell.", "The remaining notes are on the crystal's structure and ground state.", "The gap in r²SCAN is typically 20 to 30% too narrow, by our tests."], "caution": "Some of these results are doubtful; see the notes after them.", "values": {"electron_mass_mₑ": 4.7, "electron_masses_by_direction_mₑ": {"in the ab plane": 3.4, "along c": 29}, "electron_density_of_states_mass_mₑ": 7.5, "effective_density_of_conduction_states_at_300_K_per_cm3": 5.1e+20, "conduction_bottom_at": "near k = (0.67, −0.33, 0.08)", "distance_to_the_next_conduction_band_eV": 0.31, "hole_mass_mₑ": 7.1, "hole_masses_by_direction_mₑ": {"in the ab plane": 4.9, "along c": "over 50"}, "hole_density_of_states_mass_mₑ": 10, "effective_density_of_valence_states_at_300_K_per_cm3": 8.1e+20, "valence_top_at": "near k = (0.67, −0.33, 0.08)", "distance_to_the_next_valence_band_eV": 0.22}, "structure": {"cell": {"a": 4.959, "c": 6.449}, "sites": [["Rb", "1a", 0, 0, 0], ["Ni", "1d", "1/3", "2/3", 0.5], ["I", "1f", "2/3", "1/3", 0.5], ["O", "6l", 0.0029, 0.3776, 0.6634]], "relaxed_in": "r²SCAN", "starting_structure": "a calculated one from the Alexandria database"}, "ground_state": {"method": "r²SCAN", "program": "dft", "energy_above_hull_meV_per_atom": 3, "magnetic_order": "none"}, "notes_on_the_results": {"notes": ["Holes, whose edge lies at a point near k = (0.67, −0.33, 0.08): 4.93 mₑ in the ab plane and 54 along c, with a harmonic mean of 7.07. Their density-of-states mass, with all bands and valleys, is 10.1 mₑ. At the edge's own wavevector, the next band lies 0.29 eV lower. Among the states within 0.1 eV of the edge, that vertical distance falls to about 0.22 eV.", "The gap of these bands, 1.76 eV, is well under HSE06's with spin–orbit coupling, 3.23, but HSE06 can overstate the gaps of such compounds, so either may be the nearer."], "on_the_method": {"known_error": "We have no test on bands as narrow as its electrons' and holes', whose masses depend strongly on the functional, and whose real carriers often hop as small polarons."}}, "run_times": {"this_property": ["r²SCAN single point with band energies, 2 runs (9 atoms, 81 k-points): 8 s (bands at 2 k-points) and 14 s (bands at 54 k-points) on 4 vCPUs (Intel Xeon).", "r²SCAN single point with band energies, 3 runs (9 atoms, 81 k-points): from 13 s (bands at 207 k-points) to 16 s (bands at 320 k-points) on 16 vCPUs (Intel Xeon), summing to 43 s.", "BoltzTraP2, band interpolation and Boltzmann transport (9 atoms, 4 bands, 237 irreducible k-points): 5 s on 4 vCPUs (AMD EPYC).", "Together these used 13 vCPU-minutes."]}}